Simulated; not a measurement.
{"formula": "YBiO3", "space_group": "R-3", "property": "lattice thermal conductivity", "of": {"temperature_K": 300}, "method": {"name": "the phonons' Boltzmann equation with three-phonon, four-phonon and isotope scattering, and wave-like tunnelling between branches, on forces from r²SCAN", "program": "The DFT code, phono3py 4.13 and FourPhonon 1.3, with our own scripts for the force constants", "known_error": "In our test of r²SCAN near 300 K on 7 crystals with such strongly damped phonons, it was typically a factor of 1.4 from the measured value, and mostly too low."}, "notes": ["The crystal is taken as perfectly ordered, and any mixing of its elements on one kind of site, as in a solid solution, would usually lower the conductivity, and greatly if their masses differ widely.", "The conductivity is a mean over directions, for the perfect lattice as it is at 0 K, whether or not that survives to this temperature.", "The force constants were fitted to the forces in 142 randomly displaced supercells, with Born charges found by perturbation theory with r²SCAN.", "The strongest bonds set the cubic forces' share, which says little of a loosely held atom.", "The carriers' medians are weighted by the heat that each mode carries, and that of the free path needn't be the product of the other two. These medians follow whichever modes still carry the heat, so more scattering can raise them.", "Branches are counted from the lowest at each wavevector.", "The phonons' mesh has 1,215 wavevectors, and a listed mode's share of the heat is that of all its equivalent wavevectors together. The modes nearest Γ also stand for the longer waves that the mesh misses, so their shares, and those of the lowest frequencies, depend on the mesh.", "Tunnelling between branches is in the conductivity, and is left out of the shares of the heat and of the medians.", "Wavevectors q are in the reciprocal axes of the conventional cell.", "The vibrations are calculated without spin–orbit coupling, which can shift them with such heavy atoms.", "The remaining notes are on the crystal's structure and ground state.", "With spin–orbit coupling a gap in r²SCAN is usually too narrow, so it needn't be nearer the real one than the gap without."], "caution": "Some of these results are doubtful; see the notes after them.", "values": {"conductivity_W_per_m_K": 3.3, "conductivity_by_axis_W_per_m_K": {"a": 3.4, "b": 3.4, "c": 3.1}, "isotopically_pure_conductivity_W_per_m_K": 3.3, "conductivity_in_100_nm_grains_W_per_m_K": 2.4, "conductivity_by_axis_within_one_100_nm_grain_W_per_m_K": {"a": 2.5, "b": 2.5, "c": 2.2}, "frequency_below_which_heat_is_carried_in_100_nm_grains_cm-1": {"50%": 57, "90%": 281}, "percent_of_heat_by_the_lowest_three_branches_in_100_nm_grains": 59, "lattice_thermal_diffusivity_mm2_per_s": 1.4, "isochoric_heat_capacity_MJ_per_m3_K": 2.27, "heat_carriers": {"median_free_path_nm": 28, "median_speed_km_per_s": 2.2, "median_lifetime_ps": 13, "percent_of_heat_capacity_that_carries_half_the_heat": 0.79}, "frequency_below_which_heat_is_carried_cm-1": {"50%": 40, "90%": 237}, "percent_of_heat_by_frequency_cm-1": {"0 to 50": 59, "50 to 100": 19, "100 to 150": 6, "150 to 200": 4, "200 to 250": 4, "250 to 300": 3, "300 to 350": 2, "over 350": 3}, "percent_of_heat_by_branch": {"1": 22, "2": 30, "3": 20, "4": 4, "5": 3, "6": 2, "7 to 30": 21}, "modes_that_carry_the_most_heat": [{"branch": 3, "at": "q = (1/9, 0, 0)", "equivalent_wavevectors": 6, "frequency_cm-1": 34, "speed_km_per_s": 4.6, "lifetime_ps": 23, "percent_of_heat": 4.7}, {"branch": 2, "at": "q = (1/9, 0, 0)", "equivalent_wavevectors": 6, "frequency_cm-1": 17, "speed_km_per_s": 2.6, "lifetime_ps": 62, "percent_of_heat": 4.2}, {"branch": 1, "at": "q = (1/9, 0, 0)", "equivalent_wavevectors": 6, "frequency_cm-1": 16, "speed_km_per_s": 2.5, "lifetime_ps": 57, "percent_of_heat": 3.5}, {"branch": 3, "at": "q = (1/9, 0, 1/5)", "equivalent_wavevectors": 6, "frequency_cm-1": 36, "speed_km_per_s": 4.1, "lifetime_ps": 19, "percent_of_heat": 2.5}, {"branch": 2, "at": "q = (0, 1/9, 1/5)", "equivalent_wavevectors": 6, "frequency_cm-1": 19, "speed_km_per_s": 2.3, "lifetime_ps": 60, "percent_of_heat": 2.4}, {"branch": 3, "at": "q = (0, 1/9, 1/5)", "equivalent_wavevectors": 6, "frequency_cm-1": 39, "speed_km_per_s": 4.4, "lifetime_ps": 16, "percent_of_heat": 2.4}, {"branch": 1, "at": "q = (0, 0, 1/5)", "equivalent_wavevectors": 2, "frequency_cm-1": 11, "speed_km_per_s": 2.4, "lifetime_ps": 200, "percent_of_heat": 2.2}, {"branch": 2, "at": "q = (0, 0, 1/5)", "equivalent_wavevectors": 2, "frequency_cm-1": 11, "speed_km_per_s": 2.4, "lifetime_ps": 200, "percent_of_heat": 2.2}], "heat_capacity_weighted_anharmonic_linewidth_percent_of_frequency": 4.1, "cubic_forces_at_classical_thermal_displacements_percent_of_harmonic": 16, "four_phonon_percent_of_heat_carrying_phonons_scattering": 10, "tunnelling_percent_of_conductivity": 15}, "structure": {"cell": {"a": 6.026, "c": 14.748}, "sites": [["Y", "6c", 0, 0, 0.1389], ["Bi", "6c", 0, 0, 0.3572], ["O", "18f", 0.0424, 0.2902, 0.7465]], "relaxed_in": "r²SCAN", "starting_structure": "a calculated one from the Alexandria database"}, "ground_state": {"method": "r²SCAN", "program": "dft", "energy_above_hull_meV_per_atom": 79, "magnetic_order": "none"}, "notes_on_the_results": {"notes": ["The conductivity would be 10% higher without four-phonon scattering, and unchanged in the relaxation-time approximation.", "Our own correction for the longest sound waves, which phono3py's mesh samples poorly, gives 10% of the conductivity.", "The grains' walls are taken to scatter every phonon. The conductivity in grains includes 0.49 W/(m K) of tunnelling, which was calculated again with the walls' scattering added to the modes' widths. The values by axis within one grain include tunnelling.", "Tunnelling isn't calculated again for the mean values without four-phonon scattering and with one isotope of each element, but is held at 0.50 W/(m K).", "By the fitted force constants, the lowest optical mode at Γ is 107 cm⁻¹, moving the atoms mostly along c, with 93% of its kinetic energy on Bi; and the lowest mode of the waves that double the cell, at q = (1/2, 0, 1/2), is 50 cm⁻¹, moving the atoms mostly perpendicular to c, with 96% of its kinetic energy on Bi. A mode can be low because its atoms are heavy, so these shares needn't show which atom is held most loosely.", "At 300 K its phonons are strongly damped. Heat then also shifts their frequencies, which is left out, and can change the value by a third or more.", "A separate calculation of its harmonic spectrum, by frozen waves, found no imaginary mode at its own wavevectors.", "The remaining notes are on the crystal's structure and ground state.", "Another structure of this formula, one built by analogy in space group C2/c, lies 28 meV per atom below the crystal.", "Without spin–orbit coupling, a wide gap in r²SCAN of an oxide of Bi is typically within about 10% of the measured edge of absorption."]}, "run_times": {"this_property": ["Drawing of randomly displaced supercells: 1 s on 4 vCPUs (Intel Xeon).", "r²SCAN single point, 124 runs: from 7 s (30 atoms, 4 k-points) to 31 s (40 atoms, 2×2×2 k-mesh) on 4 vCPUs (Intel Xeon), summing to 43 min.", "r²SCAN single point, 22 runs (50 atoms): from 7 s to 19 s (both of those: 2×2×2 k-mesh) on 16 vCPUs, summing to 3.9 min.", "r²SCAN DFPT permittivity and Born charges with their ground state (10 atoms, 4×4×4 k-mesh, further k-points of its own for the field's response): 6 s on 16 vCPUs (Intel Xeon).", "phono3py and FourPhonon, phonon Boltzmann transport with three-phonon scattering and randomly sampled four-phonon processes, after a fit of force constants to given forces (10 atoms, 1,215 three-phonon q-points): 4.5 min on 16 vCPUs (AMD EPYC).", "Together these used 5.1 vCPU-hours."]}}